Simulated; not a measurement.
{"formula": "Ti19O30", "space_group": "P1", "property": "magnetic ground state among collinear orders", "method": {"name": "r²SCAN+U (U = 1.4 eV on Ti)", "program": "dft", "known_error": "On oxides and halides with a U in our tests, it told rightly whether a magnet has a net moment or is an antiferromagnet in 158 of 184, missed measured ordered moments by 0.3 μB on average, and gave an order to 10 of 11 that really have none. Its competing phases and elements may have used any of our builds. Put on one zero, their energies agreed within 0.13 meV per atom in nine of ten, but about one magnetic run in fifty ended in another state."}, "notes": ["The moments are spins alone, and a site's is that within a sphere whose radius is about 0.4 of its atom's shortest bond.", "A label such as Ti1 counts that element's sites, in the structure's order.", "A U can give moments to a compound with one d electron that really has none, as it does the metal SrVO₃, and VO₂, whose ions really pair."], "caution": "Some of these results are doubtful; see the notes after them.", "values": {"magnetic_order": "antiferromagnetic", "kind_of_order_is_decided_in_this_method": false, "net_moment_μB_per_formula_unit": 0.0, "site_moments_μB": {"Ti1": [0.05, -0.05], "Ti2": [0.56, -0.56], "Ti3": [0.65, -0.65], "Ti4": [0.66, -0.66], "Ti5": [0.62, -0.62], "Ti6": [0.64, -0.64], "Ti8": [0.65, -0.65], "Ti9": [0.54, -0.54], "Ti10": [0.65, -0.65], "Ti11": [0.66, -0.66], "Ti12": [0.61, -0.61], "Ti13": [0.62, -0.62], "Ti14": [0.66, -0.66], "Ti16": [0.63, -0.63], "Ti17": [0.62, -0.62], "Ti18": [0.64, -0.64], "Ti19": [0.65, -0.65]}, "list_of_orders": [{"order": "spins opposed in none of the Ti10–Ti6 pairs at 2.84 Å, none of the Ti4–Ti8 pairs at 2.84 Å, all of the Ti11–Ti16 pairs at 2.85 Å, all of the Ti17–Ti3 pairs at 2.86 Å, none of the Ti12–Ti2 pairs at 2.92 Å, none of the Ti12–Ti13 pairs at 3.05 Å, all of the Ti13–Ti19 pairs at 3.69 Å, all of the Ti16–Ti3 pairs at 3.71 Å, all of the Ti13–Ti19 pairs at 3.72 Å, none of the Ti10–Ti16 pairs at 3.77 Å and none at 3.79 Å", "energy_meV_per_magnetic_atom": -0.4}, {"order": "spins opposed in none of the Ti10–Ti6 pairs at 2.84 Å, none of the Ti4–Ti8 pairs at 2.84 Å, none of the Ti11–Ti16 pairs at 2.85 Å, all of the Ti17–Ti3 pairs at 2.86 Å, all of the Ti12–Ti2 pairs at 2.92 Å, all of the Ti12–Ti13 pairs at 3.05 Å, none of the Ti13–Ti19 pairs at 3.69 Å, none of the Ti16–Ti3 pairs at 3.71 Å, none of the Ti13–Ti19 pairs at 3.72 Å, none of the Ti10–Ti16 pairs at 3.77 Å and none at 3.79 Å", "energy_meV_per_magnetic_atom": -0.2}, {"order": "spins opposed in none of the Ti10–Ti6 pairs at 2.84 Å, all of the Ti4–Ti8 pairs at 2.84 Å, none of the Ti11–Ti16 pairs at 2.85 Å, all of the Ti17–Ti3 pairs at 2.86 Å, all of the Ti12–Ti2 pairs at 2.92 Å, none of the Ti12–Ti13 pairs at 3.05 Å, none of the Ti13–Ti19 pairs at 3.69 Å, none of the Ti16–Ti3 pairs at 3.71 Å, none of the Ti13–Ti19 pairs at 3.72 Å, none of the Ti10–Ti16 pairs at 3.77 Å and none at 3.79 Å", "energy_meV_per_magnetic_atom": 0}, {"order": "spins opposed in all of the Ti10–Ti6 pairs at 2.84 Å, all of the Ti4–Ti8 pairs at 2.84 Å, all of the Ti11–Ti16 pairs at 2.85 Å, all of the Ti17–Ti3 pairs at 2.86 Å, all of the Ti12–Ti2 pairs at 2.92 Å, all of the Ti12–Ti13 pairs at 3.05 Å, none of the Ti13–Ti19 pairs at 3.69 Å, all of the Ti16–Ti3 pairs at 3.71 Å, none of the Ti13–Ti19 pairs at 3.72 Å, all of the Ti10–Ti16 pairs at 3.77 Å and all at 3.79 Å", "energy_meV_per_magnetic_atom": 0.2}, {"order": "the ground state's order (spins opposed in all of the Ti10–Ti6 pairs at 2.84 Å, all of the Ti4–Ti8 pairs at 2.84 Å, all of the Ti11–Ti16 pairs at 2.85 Å, all of the Ti17–Ti3 pairs at 2.86 Å, none of the Ti12–Ti2 pairs at 2.92 Å, none of the Ti12–Ti13 pairs at 3.05 Å, none of the Ti13–Ti19 pairs at 3.69 Å, half of the Ti16–Ti3 pairs at 3.71 Å, all of the Ti13–Ti19 pairs at 3.72 Å, all of the Ti10–Ti16 pairs at 3.77 Å and none at 3.79 Å)", "energy_meV_per_magnetic_atom": 7.9}]}, "structure": {"cell": {"a": 5.141, "b": 5.526, "c": 21.278, "alpha": 94.79, "beta": 90.14, "gamma": 117.64}, "sites": [["Ti", "1a", 0, 0, 0], ["Ti", "1a", 0.0217, 0.0547, 0.8673], ["Ti", "1a", 0.0966, 0.1979, 0.3026], ["Ti", "1a", 0.1179, 0.2367, 0.1593], ["Ti", "1a", 0.2021, 0.4253, 0.6045], ["Ti", "1a", 0.2187, 0.4476, 0.4633], ["Ti", "1a", 0.3217, 0.6347, 0.7732], ["Ti", "1a", 0.4002, 0.8054, 0.2008], ["Ti", "1a", 0.41, 0.8227, 0.0562], ["Ti", "1a", 0.5042, 1.0144, 0.5029], ["Ti", "1a", 0.512, 0.0391, 0.3624], ["Ti", "1a", 0.6092, 0.197, 0.8027], ["Ti", "1a", 0.6229, 0.2565, 0.6643], ["Ti", "1a", 0.7016, 0.3976, 0.1011], ["Ti", "1a", 0.7189, 0.4468, 0.9551], ["Ti", "1a", 0.792, 0.6074, 0.4001], ["Ti", "1a", 0.8069, 0.6331, 0.2604], ["Ti", "1a", 0.9061, 0.82, 0.7059], ["Ti", "1a", 0.9159, 0.8549, 0.5658], ["O", "1a", -0.0234, 0.6485, 0.0394], ["O", "1a", -0.0041, 0.7689, 0.9226], ["O", "1a", 0.0459, 0.3706, 0.8157], ["O", "1a", 0.0716, 0.5394, 0.6884], ["O", "1a", 0.1663, 0.9156, 0.7846], ["O", "1a", 0.1853, 0.6706, 0.5468], ["O", "1a", 0.1983, 0.0929, 0.6464], ["O", "1a", 0.2409, 0.7915, 0.4194], ["O", "1a", 0.2471, 0.182, 0.522], ["O", "1a", 0.2566, 0.9048, 0.2793], ["O", "1a", 0.3479, 0.3205, 0.3809], ["O", "1a", 0.3778, 0.0505, 0.1382], ["O", "1a", 0.3891, 0.4621, 0.2434], ["O", "1a", 0.4266, 0.1796, 0.0182], ["O", "1a", 0.4328, 0.5781, 0.1226], ["O", "1a", 0.4686, 0.2808, 0.8826], ["O", "1a", 0.5651, 0.7021, 0.9895], ["O", "1a", 0.5681, 0.4692, 0.7456], ["O", "1a", 0.6168, 0.8629, 0.836], ["O", "1a", 0.6538, 0.6021, 0.6213], ["O", "1a", 0.6458, 0.9863, 0.7197], ["O", "1a", 0.6591, 0.7317, 0.4827], ["O", "1a", 0.7633, 0.1401, 0.5842], ["O", "1a", 0.776, 0.8564, 0.3438], ["O", "1a", 0.7956, 0.2828, 0.4438], ["O", "1a", 0.848, 0.9959, 0.2191], ["O", "1a", 0.8283, 0.3671, 0.319], ["O", "1a", 0.8693, 0.112, 0.0776], ["O", "1a", 0.9292, 0.2292, 0.9483], ["O", "1a", 0.9446, 0.5194, 0.1788]], "relaxed_in": "r²SCAN+U (U = 1.4 eV on Ti)", "starting_structure": "a calculated one from the Materials Project"}, "ground_state": {"method": "r²SCAN+U", "program": "dft", "energy_above_hull_meV_per_atom": 27}, "notes_on_the_results": {"notes": ["By their coarse meshes of k-points, the list's energies can be several meV off.", "The magnetic order is undecided, since the lowest states are too close to rank with confidence. One of them has a net moment of 2.0 μB per formula unit, and the values are for another. Spins are opposed in all of the Ti13–Ti18 pairs at 2.81 Å and in all of the Ti10–Ti6 pairs at 2.82 Å.", "This is the lowest state found from 56 collinear starts. The list's distances and energies, per magnetic atom, are from rougher runs with fewer k-points, on the structure relaxed from parallel spins. With the two compared states relaxed and with the full k-points, this state lies 4.4 meV per magnetic atom below the state that parallel spins led to. The order that is lowest in the list ends 2.9 meV per magnetic atom above this one. Some spins of a parallel start turned over by themselves, so there is no relaxed parallel state to compare with. The list leaves out further states, from +0.4 up. The atoms that count as magnetic here are 84% of the Ti.", "This order ends lower than in the list, after a relaxation that shifts atoms by up to 0.08 Å.", "The electrons with a U may settle in several states, and this is the lowest that a search found in this cell."]}}